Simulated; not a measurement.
{"formula": "Zr5AgIn3", "space_group": "P6_3/mcm", "property": "orbital make-up of the electronic states", "method": {"name": "r²SCAN, with Löwdin's projections of the states", "program": "our DFT code", "known_error": "In our tests on 61 crystals, our DFT code and VASP agreed within 0.05 eV on a centre and 1 point on a share nine times in ten, but another choice of orbitals often changes a share by 10 to 60% of itself, and typically moves a centre by 0.1 eV, or by 0.3 for an early metal's d and 0.7 for a metal's p."}, "notes": ["Our DFT code projects the states on free atoms' orbitals, made orthogonal by Löwdin's method, and our own script averages over energy, so counts and shares are approximate.", "A shell's centre is the mean energy of the middle 80% of its filled states, over all its element's atoms, and its marks are the means around their 10% and 90% points. Its count includes its share of the bonds, so a formally empty shell has one too.", "Energies are from the Fermi level, and states are counted down to −12 eV, or −17 for Zr 4d, In 5s and In 5p. A shell may have gaps between its marks, so its centre is a mean and needn't be a level. Weight in a distant band can pull a mark far out, and the centre too.", "Densities of states are of both spins, and are converged to about 5%, except beside narrow peaks and in dips. Those at the Fermi level are averaged over about 0.1 eV, so beside a steep edge they take in its tail.", "The rest of the states lies in shells that aren't named, such as most elements' outer s, or in no orbital, as between the atoms. Most metals' empty p shells aren't projected on, so their neighbours' counts and shares take in part of that weight.", "These states are calculated without spin–orbit coupling, which would split In 5p."], "structure": {"cell": {"a": 8.759, "c": 5.948}, "sites": [["Zr", "4d", "1/3", "2/3", 0], ["Zr", "6g", 0.2986, 0, 0.25], ["Ag", "2b", 0, 0, 0], ["In", "6g", 0.6355, 0, 0.25]], "relaxed_in": "r²SCAN", "starting_structure": "a calculated one from the Materials Project"}, "values": {"filled_shells": {"Zr 4d": {"electrons_per_atom": 3.1, "centre_eV": -1.31, "lower_mark_eV": -4.4, "upper_mark_eV": -0.2}, "Ag 4d": {"electrons_per_atom": 9.8, "centre_eV": -4.82, "lower_mark_eV": -5.6, "upper_mark_eV": -3.9}, "In 5s": {"electrons_per_atom": 1.2, "centre_eV": -5.79, "lower_mark_eV": -7.0, "upper_mark_eV": -3.2}, "In 5p": {"electrons_per_atom": 2.5, "centre_eV": -1.92, "lower_mark_eV": -4.5, "upper_mark_eV": -0.6}}, "states_at_the_fermi_level_per_eV_per_atom": 0.94, "mean_states_per_eV_per_atom_in_ranges_from_the_fermi_level": {"−1.5 to 0 eV": 1.06, "−0.3 to 0 eV": 0.98, "0 to 0.3 eV": 0.69, "0 to 1.5 eV": 0.64}, "shares_at_the_fermi_level_percent": {"Zr 4d": 84, "In 5p": 9, "Ag 4d": 1, "the rest": 6}, "states_at_the_fermi_level_per_eV_per_atom_of_its_element": {"Zr 4d": 1.42, "Ag 4d": 0.066, "In 5s": 0.012, "In 5p": 0.26}}, "ground_state": {"method": "r²SCAN", "program": "our DFT code", "energy_above_hull_meV_per_atom": 30, "magnetic_order": "none"}, "notes_on_the_results": {"notes": ["Within 1.5 eV of the Fermi level the density of states, per eV and atom and averaged over about 0.1 eV, is highest (1.40) at −0.70 eV. It stays above half of that from −1.73 to +0.13 eV. Within 1.5 eV of the Fermi level it is lowest (0.42) at +0.50 eV."]}, "run_times": {"this_property": ["Our DFT code, r²SCAN single point with density of states (18 atoms, 150 k-points, 891-point k-mesh for the density of states): 31 s on 16 vCPUs (AMD EPYC)."]}}